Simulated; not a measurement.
{"formula": "Cs2Mo3As3", "space_group": "P-6m2", "property": "surface energy and work function", "of": {"face": "(2 1 -3 0)", "terminations": ["CsAs (out of CsAs2), with CsAs (out of CsMoAs) at 0.62 Å, CsMo at 1.34 Å, Mo (out of MoAs) at 1.76 Å and As at 2.36 Å beneath it as cut", "As, with As (out of MoAs) at 0.54 Å, Mo at 1.38 Å, Mo (out of CsMoAs) at 1.60 Å, Cs at 1.77 Å, As (out of CsAs2) at 2.27 Å and Mo at 2.54 Å beneath it as cut"]}, "method": {"name": "r²SCAN+rVV10 on a slab", "program": "dft", "known_error": "In our r²SCAN tests, work functions were 0.2 eV too low on average and up to 0.7 (37 faces of 16 crystals), and five elements' mean surface energies within 21% of measurement; compounds' are untested."}, "notes": ["The surface stress is rough: in our test on one face of a metal, it went from 0.8 to 1.9 N/m with the mesh and the thickness.", "The cut isn't flat, but goes round some atoms.", "The cut breaks 20.6 Cs–As (3.53 to 3.86 Å) bonds per nm², for the two new faces together.", "The slab's two sides differ, so its energy and stress are their means, and any pair of numbers is in the order of the terminations.", "The slab is bare and stoichiometric. A learned potential (PET-OMat) chose its cut and starting positions, from which r²SCAN+rVV10 relaxed it, with its middle held. A reconstruction may have been missed, and no other thickness was tried."], "structure": {"cell": {"a": 10.752, "c": 4.441}, "sites": [["Cs", "1a", 0, 0, 0], ["Cs", "3k", 0.2052, 0.7948, 0.5], ["Mo", "3j", 0.7552, 0.2448, 0], ["Mo", "3k", 0.5833, 0.4167, 0.5], ["As", "3j", 0.5048, 0.4952, 0], ["As", "3k", 0.8307, 0.1693, 0.5]], "relaxed_in": "r²SCAN+rVV10", "starting_structure": "a calculated one from the Open Quantum Materials Database", "slab": {"atoms": 48, "thickness_A": 10.6, "surface_cell": {"a": 4.44, "b": 28.45, "gamma": 90.0}}}, "values": {"mean_surface_energy_J_per_m2": 0.68, "work_function_eV": [2.69, 3.84], "mean_tensile_surface_stress_averaged_over_directions_N_per_m": 0.1, "outer_atoms_move_out_from_slab_middle_A": [{"Cs": 0.34, "As": -0.07}, {"As": 0.03}]}, "ground_state": {"method": "r²SCAN+rVV10", "program": "dft", "energy_above_hull_meV_per_atom": 0, "magnetic_order": "none"}, "notes_on_the_results": {"notes": ["Another cut of this face gives 0.61 J/m², as the mean of its two sides."]}, "run_times": {"this_property": ["The learned potential PET-OMat, first guess at the structure, which DFT may not use (16 atoms): 7 s on 4 vCPUs (AMD EPYC).", "The learned potential PET-OMat, screening and relaxations of candidate slabs, 3 runs (at most 112 atoms): from 67 s (1 face) to 4.7 min (10 faces) on 16 vCPUs (AMD EPYC), summing to 7.9 min.", "r²SCAN+rVV10 relaxation in a fixed cell, 5 runs (cell with vacuum): from 79 s (32 atoms, 18 k-points, 9 steps) to 9.1 min (48 atoms, 18 k-points, 9 steps) on 16 vCPUs, summing to 20 min.", "r²SCAN+rVV10 single point, 9 runs: from 39 s (32 atoms, 39 k-points, cell with vacuum) to 5.0 min (48 atoms, 26 k-points, cell with vacuum) on 16 vCPUs, summing to 17 min.", "Together these used 12 vCPU-hours.", "These runs were for 5 cuts of its faces together."]}}